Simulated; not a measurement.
{"material": "amorphous SiO₂/largely crystalline HfO₂ with an oxide layer of 50% Be and 50% P", "family": "dipole layers between amorphous silica and largely crystalline hafnia", "design": {"dopant": "Be", "codopant": "P", "share": 50}, "added_cations_1e14_per_cm2": {"Be": 3.63, "P": 3.63}, "method": "Learned potentials made this structure. NEP89 quenched the two films, and PET-MAD relaxed them, and then, with every mass set to 25 u, melted the middle of the stack at 5000 K, held it at 3200 K for 4.5 ps, cooled it to 1400 K in 9 ps and then to 100 K, and relaxed it. r²SCAN at 500 eV (PAW, Γ point, dipole correction) then relaxed it for up to 12 steps, towards 0.12 eV/Å. Atoms tagged 0 stayed where the potentials put them, and those tagged 2 moved as one body. The undoped stacks' and crystalline oxides' values were calculated beforehand in the DFT code, with the same PAW files. A threshold shift is the vacuum step of a blank, which is the same stack with a layer of HfO₂, less this stack's. In trials with P alone, no chain of bonds joined the silica to the hafnia in 3 of 16 cells. The shift of such a cell is that of two separate faces with the oxide between them, and not of a bonded gate stack.", "check_against_measurements": "This method missed its check: for six elements, differences between mean shifts were 0.32 V off, where 0.25 was allowed and predicting no change gives 0.44. That supports a large change's direction, and not its size. The other quantities are unchecked. No measured shift was compared for Be. No measured shift was compared for P.", "limits": "There is no silicon channel, gate metal or fixed charge, and the layer was put at the interface by hand. The potentials have no explicit long-range electrostatics. PET-MAD's energies favour large dipoles more than r²SCAN's do, so it probably exaggerates differences between layers. The slab's free faces can set its gap. The melt's height is fixed by an assumed volume for each oxide, which the added thickness mostly repeats.", "note": "This is one small glass. Its step scatters from glass to glass by 0.6 to 1.2 V, depending on the layer, so only the mean of many is a prediction. A state's shares are as the DFT code divides it among the atoms, and another division would give other shares.", "zero_of_the_shifts": "The blank only adds HfO₂ to HfO₂, which should shift nothing, yet its vacuum step lies 0.26 ± 0.05 V from that of the stack with no layer, for an unknown cause. So the zero of these shifts is unsure by about that much, and those from the blank were mostly more negative than the measured ones. This layer's mean shift is negative from the blank and positive from the stack with no layer, so the calculation doesn't show which way it moves a threshold.", "threshold_shift_of_all_cells_V": {"mean": -0.254, "standard_error": 0.106, "cells": 126, "mean_from_the_stack_with_no_layer": 0.026}, "r2SCAN": {"vacuum_step_hafnia_less_silica_eV": -2.201, "slab_gap_eV": 4.046, "highest_filled_state_shares": {"Si": 0.0, "O": 0.95, "Hf": 0.05, "Be": 0.0, "P": 0.0}, "lowest_empty_state_shares": {"Si": 0.0, "O": 0.39, "Hf": 0.61, "Be": 0.0, "P": 0.0}, "threshold_shift_V": 0.269, "largest_force_left_eV_per_angstrom": 0.109, "dopants": {"Be": {"effective_coordination_number": 2.64, "oxygen_bond_angstrom": 1.524, "share_of_its_oxygens_on_Si": 0.55, "share_of_its_oxygens_on_Hf": 0.36}, "P": {"effective_coordination_number": 3.95, "oxygen_bond_angstrom": 1.536, "share_of_its_oxygens_on_Si": 0.25, "share_of_its_oxygens_on_Hf": 0.62}}, "Si_O_Si_bridges": 42, "oxygens_on_one_Si": 12, "O_O_bonds": 0}, "structure_from_the_learned_potentials": {"cell_angstrom": [10.5, 10.5, 29.0], "elements": "Si O O O O Si Si O O O Si O Si O O Si Si O Si Si O O O O O O O Si O O Si O O O O O O O Si O Si Si O O Si O Si O O O O Si O O O O Si O O O Si O O Si O O Si O O Si Si Si O Hf Hf O O O O O O O O Hf O Hf O O O O O Hf O Hf O Hf O O O O O Hf Hf O O Hf Hf O O O O O Hf Hf O O O O Hf Hf O O O O Hf Hf O O O O Hf Hf O O Hf Hf O Hf Hf O O O Hf O O O O Be O O O O Be P O O O P P O O O Be O P Be", "tags": "0000010110110111001010101011001011000011011001010110110111100001101001002212221211111122212121211221211122121112221111221221121112222221122122111111111111111111111111", "positions_angstrom": [[2.89, 8.423, 5.782], [7.888, 6.806, 6.13], [8.286, 2.009, 7.108], [9.665, 8.575, 5.634], [4.387, 8.602, 5.206], [9.675, 1.939, 13.612], [6.776, 9.222, 8.663], [4.157, 3.33, 9.846], [0.707, 4.886, 13.179], [8.072, 8.752, 7.799], [9.151, 10.254, 15.431], [10.226, 5.198, 10.617], [1.938, 3.24, 6.849], [7.337, 0.101, 9.271], [6.919, 4.932, 12.71], [9.286, 6.248, 9.827], [1.843, 8.073, 8.323], [3.144, 2.26, 6.369], [8.843, 7.252, 14.766], [1.388, 6.0, 6.323], [6.23, 1.992, 10.555], [4.971, 0.527, 5.616], [10.472, 6.993, 14.804], [1.742, 9.541, 5.424], [7.914, 6.404, 10.671], [8.966, 5.626, 8.318], [10.059, 7.738, 9.997], [7.349, 6.353, 12.207], [0.643, 9.047, 7.781], [0.4, 2.81, 6.544], [1.533, 0.801, 11.802], [2.182, 4.626, 6.086], [4.32, 9.207, 11.817], [8.74, 2.98, 12.912], [7.006, 9.18, 5.371], [5.868, 2.868, 6.061], [1.496, 6.551, 7.855], [10.315, 5.756, 6.026], [0.881, 8.243, 10.856], [6.055, 8.425, 9.867], [8.16, 8.385, 6.205], [7.266, 0.763, 10.758], [0.528, 1.555, 12.792], [10.125, 0.452, 6.154], [8.85, 5.644, 6.694], [2.0, 1.817, 10.606], [0.329, 9.528, 6.244], [2.164, 8.26, 9.857], [4.987, 1.571, 8.12], [8.912, 0.558, 14.052], [1.199, 7.011, 11.86], [9.874, 1.693, 7.126], [0.871, 9.82, 11.388], [6.726, 10.116, 11.78], [2.157, 7.042, 5.346], [6.146, 7.46, 12.274], [5.865, 8.782, 11.437], [2.125, 4.486, 10.96], [8.464, 7.0, 13.231], [5.635, 9.435, 7.536], [4.702, 1.822, 6.527], [6.578, 3.609, 8.422], [3.113, 8.473, 7.399], [0.948, 5.366, 11.687], [8.806, 1.11, 11.019], [1.97, 3.516, 8.433], [2.532, 3.275, 9.957], [10.328, 1.296, 8.61], [8.047, 4.34, 6.23], [5.5, 2.651, 9.251], [7.188, 3.207, 6.952], [5.518, 9.542, 5.923], [3.49, 2.057, 21.966], [10.489, 0.586, 23.359], [4.836, 6.57, 17.233], [6.985, 2.056, 21.971], [5.234, 4.544, 23.736], [5.24, 6.985, 23.787], [5.448, 8.499, 20.21], [5.241, 9.793, 23.732], [8.638, 0.589, 16.715], [5.371, 0.618, 17.254], [8.366, 5.859, 19.773], [3.688, 9.519, 19.688], [3.33, 5.508, 18.076], [10.453, 4.807, 19.601], [10.486, 4.584, 21.779], [10.484, 7.308, 21.974], [10.494, 9.835, 21.775], [8.764, 8.45, 20.103], [1.742, 9.79, 23.73], [1.528, 8.389, 15.213], [3.487, 4.585, 21.78], [3.323, 4.244, 19.631], [10.487, 2.059, 21.973], [7.032, 4.351, 19.542], [2.142, 7.057, 16.38], [3.488, 7.305, 21.976], [8.735, 4.544, 23.735], [4.708, 7.63, 15.56], [6.992, 7.303, 21.968], [1.498, 0.376, 17.271], [1.741, 7.085, 18.381], [3.756, 8.294, 18.092], [1.742, 1.732, 23.782], [3.49, 0.586, 23.357], [7.056, 7.509, 19.363], [8.733, 6.988, 23.794], [10.18, 3.289, 17.548], [8.834, 3.268, 19.964], [0.879, 4.592, 15.779], [3.494, 9.83, 21.776], [6.988, 5.838, 23.363], [8.736, 3.174, 22.261], [5.843, 5.922, 19.008], [4.192, 2.579, 18.346], [0.049, 6.139, 18.184], [1.661, 2.256, 16.498], [6.986, 0.588, 23.362], [8.737, 8.424, 22.259], [5.23, 3.658, 20.274], [1.735, 4.54, 23.735], [8.741, 9.797, 23.727], [5.426, 0.655, 19.738], [8.771, 1.812, 18.312], [1.737, 8.421, 22.259], [1.786, 8.662, 20.133], [1.617, 3.314, 20.061], [4.704, 10.058, 14.204], [5.235, 1.737, 23.789], [5.236, 3.176, 22.261], [5.24, 8.422, 22.26], [1.731, 6.982, 23.788], [6.988, 9.834, 21.778], [10.483, 5.836, 23.364], [4.75, 9.401, 16.242], [1.761, 5.795, 19.992], [1.738, 3.174, 22.259], [3.484, 5.836, 23.366], [6.712, 2.345, 18.475], [8.735, 1.736, 23.788], [6.989, 4.581, 21.78], [10.279, 9.666, 19.653], [7.789, 4.408, 17.517], [10.152, 2.522, 15.114], [2.904, 0.5, 12.696], [5.85, 5.166, 16.195], [9.555, 1.059, 9.783], [7.661, 3.858, 15.064], [8.113, 6.213, 15.797], [6.346, 8.091, 17.606], [0.287, 10.032, 15.56], [0.564, 5.458, 14.546], [3.681, 9.726, 13.134], [0.083, 0.91, 18.706], [8.288, 0.422, 19.686], [2.833, 0.398, 18.667], [0.489, 3.209, 16.219], [7.344, 4.865, 16.134], [0.649, 8.963, 17.955], [2.796, 9.814, 16.079], [8.518, 8.753, 15.283], [6.934, 0.241, 20.402], [2.654, 8.677, 13.562], [5.336, 1.6, 18.434], [7.708, 3.903, 13.483]]}, "structure_after_r2SCAN": {"cell_angstrom": [10.5, 10.5, 29.0], "elements": "Si O O O O Si Si O O O Si O Si O O Si Si O Si Si O O O O O O O Si O O Si O O O O O O O Si O Si Si O O Si O Si O O O O Si O O O O Si O O O Si O O Si O O Si O O Si Si Si O Hf Hf O O O O O O O O Hf O Hf O O O O O Hf O Hf O Hf O O O O O Hf Hf O O Hf Hf O O O O O Hf Hf O O O O Hf Hf O O O O Hf Hf O O O O Hf Hf O O Hf Hf O Hf Hf O O O Hf O O O O Be O O O O Be P O O O P P O O O Be O P Be", "tags": "0000010110110111001010101011001011000011011001010110110111100001101001002212221211111122212121211221211122121112221111221221121112222221122122111111111111111111111111", "positions_angstrom": [[2.89, 8.423, 5.782], [7.888, 6.806, 6.13], [8.286, 2.009, 7.108], [9.665, 8.575, 5.634], [4.387, 8.602, 5.206], [9.703, 1.865, 13.56], [6.776, 9.222, 8.663], [4.16, 3.333, 9.843], [0.727, 4.817, 13.168], [8.072, 8.752, 7.799], [9.223, 10.113, 15.325], [10.208, 5.162, 10.626], [1.938, 3.24, 6.849], [7.279, 0.118, 9.255], [6.938, 4.89, 12.712], [9.278, 6.214, 9.824], [1.843, 8.073, 8.323], [3.144, 2.26, 6.369], [8.918, 7.112, 14.693], [1.388, 6.0, 6.323], [6.229, 2.003, 10.558], [4.971, 0.527, 5.616], [10.539, 6.859, 14.82], [1.742, 9.541, 5.424], [7.889, 6.332, 10.636], [8.966, 5.626, 8.318], [10.034, 7.705, 10.006], [7.398, 6.296, 12.188], [0.643, 9.047, 7.781], [0.4, 2.81, 6.544], [1.552, 0.757, 11.754], [2.182, 4.626, 6.086], [4.346, 9.093, 11.752], [8.782, 2.917, 12.856], [7.006, 9.18, 5.371], [5.868, 2.868, 6.061], [1.496, 6.551, 7.855], [10.315, 5.756, 6.026], [0.858, 8.206, 10.853], [6.119, 8.371, 9.863], [8.16, 8.385, 6.205], [7.254, 0.762, 10.74], [0.579, 1.517, 12.767], [10.125, 0.452, 6.154], [8.85, 5.644, 6.694], [2.007, 1.793, 10.572], [0.329, 9.528, 6.244], [2.145, 8.229, 9.863], [4.987, 1.571, 8.12], [8.967, 0.461, 13.973], [1.173, 6.977, 11.864], [9.874, 1.693, 7.126], [0.85, 9.793, 11.363], [6.716, 10.113, 11.763], [2.157, 7.042, 5.346], [6.259, 7.465, 12.316], [5.924, 8.739, 11.425], [2.12, 4.468, 10.948], [8.609, 6.877, 13.141], [5.635, 9.435, 7.536], [4.702, 1.822, 6.527], [6.578, 3.609, 8.422], [3.113, 8.473, 7.399], [0.939, 5.33, 11.682], [8.794, 1.09, 11.007], [1.97, 3.516, 8.433], [2.536, 3.264, 9.947], [10.328, 1.296, 8.61], [8.047, 4.34, 6.23], [5.502, 2.653, 9.247], [7.188, 3.207, 6.952], [5.518, 9.542, 5.923], [3.584, 1.812, 21.834], [10.583, 0.342, 23.227], [4.892, 6.443, 17.114], [7.079, 1.811, 21.839], [5.329, 4.299, 23.604], [5.334, 6.74, 23.655], [5.544, 8.292, 20.078], [5.335, 9.548, 23.6], [8.693, 0.42, 16.619], [5.45, 0.431, 17.174], [8.495, 5.623, 19.675], [3.777, 9.342, 19.56], [3.426, 5.354, 18.012], [10.484, 4.622, 19.456], [10.58, 4.339, 21.647], [10.578, 7.063, 21.842], [10.589, 9.59, 21.643], [8.879, 8.223, 19.965], [1.836, 9.546, 23.598], [1.608, 8.236, 15.166], [3.581, 4.34, 21.648], [3.402, 4.017, 19.512], [10.582, 1.814, 21.841], [7.105, 4.154, 19.421], [2.312, 6.886, 16.275], [3.582, 7.06, 21.844], [8.83, 4.299, 23.602], [4.839, 7.515, 15.434], [7.086, 7.059, 21.836], [1.58, 0.227, 17.179], [1.834, 6.864, 18.278], [3.873, 8.162, 17.959], [1.836, 1.487, 23.65], [3.584, 0.341, 23.225], [7.148, 7.314, 19.228], [8.828, 6.743, 23.662], [10.269, 3.143, 17.513], [8.907, 3.044, 19.852], [0.981, 4.45, 15.75], [3.588, 9.585, 21.644], [7.082, 5.593, 23.231], [8.83, 2.929, 22.129], [5.95, 5.734, 18.878], [4.264, 2.385, 18.233], [0.122, 5.98, 18.051], [1.715, 2.1, 16.402], [7.081, 0.344, 23.23], [8.831, 8.179, 22.127], [5.319, 3.445, 20.151], [1.829, 4.295, 23.603], [8.836, 9.552, 23.595], [5.5, 0.469, 19.646], [8.853, 1.604, 18.229], [1.831, 8.177, 22.126], [1.883, 8.427, 19.995], [1.73, 3.07, 19.95], [4.731, 9.984, 14.106], [5.33, 1.492, 23.657], [5.331, 2.931, 22.129], [5.335, 8.177, 22.128], [1.826, 6.738, 23.656], [7.082, 9.589, 21.646], [10.577, 5.591, 23.232], [4.829, 9.281, 16.093], [1.804, 5.567, 19.874], [1.832, 2.929, 22.127], [3.579, 5.591, 23.234], [6.788, 2.159, 18.366], [8.83, 1.492, 23.656], [7.083, 4.337, 21.648], [10.385, 9.437, 19.523], [7.852, 4.248, 17.402], [10.166, 2.433, 15.077], [2.936, 0.415, 12.605], [5.897, 5.031, 16.101], [9.602, 1.116, 9.816], [7.65, 3.666, 14.977], [8.164, 6.035, 15.663], [6.465, 7.908, 17.496], [0.35, 9.889, 15.463], [0.636, 5.347, 14.549], [3.7, 9.64, 13.046], [0.15, 0.699, 18.604], [8.352, 0.198, 19.573], [2.873, 0.235, 18.61], [0.553, 3.073, 16.163], [7.38, 4.701, 16.027], [0.758, 8.775, 17.807], [2.868, 9.668, 16.002], [8.567, 8.62, 15.176], [7.006, 0.014, 20.291], [2.676, 8.601, 13.499], [5.414, 1.416, 18.347], [7.714, 3.804, 13.412]]}, "run_times": ["melt and quench of 2 cells with the learned potential PET-MAD, 64 runs (166 atoms): 2,256 to 5,092 s each on 4 vCPUs (AMD EPYC, Intel Xeon).", "r²SCAN relaxation, 126 runs (166 atoms): 120 to 810 s each on 16 vCPUs (AMD EPYC, Intel Xeon).", "HSE06 single point, 4 runs (166 atoms): 592 to 668 s each on 16 vCPUs (AMD EPYC, Intel Xeon)."]}